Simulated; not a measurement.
{"formula": "La2Ru2Ge2B", "space_group": "C2/m", "property": "plasma frequency and Fermi velocity", "method": {"name": "r²SCAN", "program": "The DFT code and BoltzTraP2 26.3.1", "known_error": "In our tests on 28 metals, its plasma frequencies missed the measured ones by 13% in the median and were mostly too high, most of all in the magnets Fe and FeSn, at 1.7 and 2.6 times the measured."}, "notes": ["BoltzTraP2 interpolated the bands from 409 irreducible k-points. The sums over the Fermi surface are at 300 K, without spin–orbit coupling. The plasma frequency is Drude's, unscreened. All electrons are taken to have one mean free path λ, which isn't calculated. Correlations that make electrons heavier are left out."], "structure": {"cell": {"a": 11.506, "b": 4.337, "c": 7.377, "beta": 130.08}, "sites": [["La", "4i", 0.4409, 0, 0.1814], ["Ru", "4i", 0.2025, 0, 0.3121], ["Ge", "4i", 0.1754, 0, 0.6178], ["B", "2a", 0, 0, 0]], "relaxed_in": "r²SCAN", "starting_structure": "a calculated one from the Alexandria database"}, "values": {"plasma_frequency_eV": 2.61, "rms_fermi_velocity_1e5_m_per_s": 3.44, "resistivity_times_mean_free_path_1e-16_ohm_m2": 27.1, "lowest_plasma_frequency_eV": 2.08, "highest_plasma_frequency_eV": 2.96, "resistivity_times_mean_free_path_along_best_axis_1e-16_ohm_m2": 21.6, "resistivity_times_mean_free_path_along_worst_axis_1e-16_ohm_m2": 39.6}, "ground_state": {"method": "r²SCAN", "program": "dft", "energy_above_hull_meV_per_atom": 0, "magnetic_order": "none"}, "notes_on_the_results": {"notes": ["The plasma frequency is 2.96 eV along b, 2.73 normal to the bc plane and 2.08 along c, with a root mean square of 2.61. On their own k-mesh, these sums have 0.45 states per eV and atom at the Fermi level.", "The resistivity times λ is 21.6 × 10⁻¹⁶ Ω m² along b, 25.6 at 4° from the normal to the bc plane and 39.6 at 4° from c, with a harmonic mean of 27.1."]}, "run_times": {"this_property": ["r²SCAN single point with band energies, 3 runs (7 atoms, 360 k-points): from 10 s (bands at 152 k-points) to 14 s (bands at 409 k-points) on 16 vCPUs (AMD EPYC), summing to 37 s.", "BoltzTraP2, band interpolation and Boltzmann transport, 2 runs (7 atoms): 4 s (3 bands, 152 irreducible k-points) and 4 s (4 bands, 409 irreducible k-points) on 4 vCPUs (AMD EPYC).", "Together these used 10 vCPU-minutes."]}}